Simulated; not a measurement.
{"material": "amorphous SiO₂/largely crystalline HfO₂ with an oxide layer of 75% Pr and 25% Gd", "family": "dipole layers between amorphous silica and largely crystalline hafnia", "design": {"dopant": "Pr", "codopant": "Gd", "share": 25}, "added_cations_1e14_per_cm2": {"Gd": 1.81, "Pr": 5.44}, "method": "Learned potentials made this structure. NEP89 quenched the two films, and PET-MAD relaxed them, and then, with every mass set to 25 u, melted the middle of the stack at 5000 K, held it at 3200 K for 4.5 ps, cooled it to 1400 K in 9 ps and then to 100 K, and relaxed it. r²SCAN in VASP at 420 eV (PAW, Γ point, dipole correction) then relaxed it for up to 12 steps, towards 0.12 eV/Å. Atoms tagged 0 stayed where the potentials put them, and those tagged 2 moved as one body. A threshold shift is the vacuum step of a blank, which is the same stack with a layer of HfO₂, less this stack's. The learned potential is poor for open 4f shells, so it melted Y in place of Gd, and only the DFT relaxation tells the two apart. There Gd is trivalent, with its 4f electrons held in the core, so their levels are left out of the gap. The learned potential is poor for open 4f shells, so it melted La in place of Pr, and only the DFT relaxation tells the two apart. There Pr is trivalent, with its 4f electrons held in the core, so their levels are left out of the gap. Our DFT code has no PAW file of Eu, Gd or Yb with 4f in the core, so VASP calculated these cells. The undoped ones are our DFT code's.", "check_against_measurements": "This method missed its check: for six elements, differences between mean shifts were 0.32 V off, where 0.25 was allowed and predicting no change gives 0.44. That supports a large change's direction, and not its size. The other quantities are unchecked. Measured with Gd alone, in other stacks: about −0.35 V from a cap of unknown dose, though +0.11 V without the gate's silicon overlayer (Caraveo-Frescas et al., Applied Physics Letters, 2012). No measured shift was compared for Pr.", "limits": "There is no silicon channel, gate metal or fixed charge, and the layer was put at the interface by hand. The potentials have no explicit long-range electrostatics. PET-MAD's energies favour large dipoles more than r²SCAN's do, so it probably exaggerates differences between layers. The slab's free faces can set its gap. The melt's height is fixed by an assumed volume for each oxide, which the added thickness mostly repeats.", "note": "This is one small glass. Its step scatters from glass to glass by 0.6 to 1.2 V, depending on the layer, so only the mean of many is a prediction. A state's shares are of its weight inside VASP's PAW spheres, and another division would give other shares.", "caution": "Some of these results are doubtful; see the notes after them.", "zero_of_the_shifts": "The blank only adds HfO₂ to HfO₂, which should shift nothing, yet its vacuum step lies 0.26 ± 0.05 V from that of the stack with no layer, for an unknown cause. So the zero of these shifts is unsure by about that much, and those from the blank were mostly more negative than the measured ones.", "threshold_shift_of_all_cells_V": {"mean": -0.551, "standard_error": 0.065, "cells": 128, "mean_from_the_stack_with_no_layer": -0.287}, "r2SCAN": {"vacuum_step_hafnia_less_silica_eV": -2.147, "slab_gap_eV": 2.927, "highest_filled_state_shares": {"O": 0.97, "Si": 0.01, "Hf": 0.0, "Pr": 0.01, "Gd": 0.02}, "lowest_empty_state_shares": {"O": 0.17, "Si": 0.0, "Hf": 0.83, "Pr": 0.0, "Gd": 0.0}, "threshold_shift_V": 0.444, "largest_force_left_eV_per_angstrom": 0.088, "dopants": {"Gd": {"effective_coordination_number": 5.65, "oxygen_bond_angstrom": 2.304, "share_of_its_oxygens_on_Si": 0.42, "share_of_its_oxygens_on_Hf": 0.58}, "Pr": {"effective_coordination_number": 5.62, "oxygen_bond_angstrom": 2.411, "share_of_its_oxygens_on_Si": 0.77, "share_of_its_oxygens_on_Hf": 0.31}}, "Si_O_Si_bridges": 38, "oxygens_on_one_Si": 20, "O_O_bonds": 0}, "structure_from_the_learned_potentials": {"cell_angstrom": [10.5, 10.5, 29.0], "elements": "O O O O O Si Si Si Si O Si Si O O O O O O O O Si Si O O Si Si O O O O Si O O Si Si O O Si O O Si Si Si Si O Si O O O O O O Si Si O O O Si O O O O O Si O O O O O Si O O Hf O Hf Hf Hf Hf O O O O O O O O O O O Hf O O O O O O O O O O O O O O Hf Hf Hf O O O O O Hf Hf Hf O O O O O Hf Hf Hf Hf Hf Hf O Hf O Hf Hf O O O O O Hf Hf O O Hf O O O O Pr O O O O Pr O Pr Pr Pr Pr O Gd O Gd O O O O", "tags": "01101001111001001110010101100011110000111111101110000111000000000011100122111121112121122122212112121221121221212121121212212222112211112122211211111111111111111111", "positions_angstrom": [[1.5, 6.109, 8.452], [1.884, 2.602, 12.065], [8.895, 8.952, 11.269], [9.453, 1.032, 5.125], [3.921, 9.536, 17.19], [4.208, 8.184, 6.13], [9.647, 2.476, 5.92], [2.002, 2.529, 13.681], [1.669, 8.942, 10.593], [3.197, 9.355, 10.062], [7.184, 4.183, 9.39], [3.072, 6.487, 8.319], [7.533, 4.379, 7.822], [10.045, 5.317, 12.067], [8.498, 3.562, 5.507], [2.8, 2.696, 7.444], [2.02, 1.538, 9.62], [0.716, 3.856, 10.094], [4.793, 4.999, 11.95], [9.347, 2.106, 7.483], [7.524, 4.675, 6.235], [9.978, 4.754, 10.567], [7.769, 8.031, 7.564], [0.417, 9.732, 14.05], [6.704, 9.218, 7.594], [0.241, 7.024, 8.756], [9.38, 7.141, 14.121], [3.265, 4.152, 5.36], [8.193, 6.123, 5.851], [9.105, 8.671, 5.324], [2.021, 2.948, 10.473], [9.234, 10.011, 19.691], [9.212, 0.552, 9.652], [10.116, 0.602, 13.862], [9.963, 10.041, 5.637], [0.976, 9.902, 5.117], [5.645, 8.907, 6.409], [2.952, 1.328, 8.309], [5.084, 0.067, 11.166], [3.461, 3.54, 10.228], [8.5, 6.005, 14.968], [5.088, 6.06, 10.759], [9.661, 10.356, 11.074], [6.144, 2.607, 15.055], [9.763, 6.196, 9.736], [2.338, 2.895, 5.888], [9.41, 0.804, 12.396], [3.841, 6.527, 9.794], [6.451, 5.582, 9.942], [3.351, 7.867, 7.484], [0.69, 3.065, 5.756], [9.98, 10.101, 7.259], [4.397, 5.188, 5.998], [4.68, 10.069, 9.687], [5.806, 9.124, 8.984], [9.524, 4.779, 15.244], [5.934, 4.643, 5.795], [2.359, 10.478, 5.732], [3.961, 5.355, 7.567], [3.424, 9.337, 5.31], [2.252, 0.192, 7.365], [2.692, 1.472, 5.138], [4.458, 0.77, 8.573], [8.807, 7.499, 6.457], [10.143, 7.243, 7.32], [4.354, 6.725, 5.384], [0.788, 8.384, 9.371], [8.556, 4.06, 10.277], [6.328, 2.908, 9.731], [9.003, 0.622, 8.04], [7.481, 0.161, 7.611], [0.796, 10.195, 11.102], [3.974, 5.146, 23.454], [5.124, 3.395, 23.879], [3.044, 5.878, 19.547], [7.736, 8.73, 19.75], [3.967, 0.5, 15.593], [3.32, 7.622, 15.964], [10.374, 3.405, 23.883], [5.804, 1.031, 15.24], [5.428, 4.75, 17.963], [0.598, 1.787, 18.311], [2.682, 3.403, 23.829], [3.48, 6.732, 14.118], [5.445, 5.146, 22.065], [7.961, 4.939, 18.371], [3.239, 3.752, 19.57], [5.444, 8.648, 22.062], [10.371, 10.404, 23.878], [4.594, 9.109, 19.101], [7.929, 10.402, 23.828], [7.971, 8.652, 21.871], [5.445, 1.649, 22.06], [2.53, 8.755, 19.088], [2.679, 10.4, 23.825], [1.348, 6.755, 20.25], [5.645, 7.364, 11.61], [2.723, 1.655, 21.87], [6.256, 10.069, 20.214], [2.722, 8.653, 21.866], [0.551, 1.943, 14.21], [5.121, 10.398, 23.875], [5.119, 6.896, 23.877], [3.701, 0.45, 19.581], [0.557, 8.635, 19.602], [1.31, 10.404, 22.352], [4.433, 2.23, 20.076], [7.972, 5.15, 21.873], [10.37, 6.901, 23.879], [8.409, 1.991, 18.397], [7.928, 6.905, 23.828], [9.459, 7.336, 19.334], [6.563, 3.399, 22.353], [9.792, 1.607, 19.779], [1.313, 3.405, 22.354], [2.746, 5.777, 17.624], [7.139, 6.773, 20.215], [7.974, 1.654, 21.872], [1.068, 0.087, 20.247], [7.931, 3.402, 23.83], [6.779, 3.204, 18.24], [3.972, 8.648, 23.451], [9.222, 8.651, 23.456], [8.889, 5.459, 19.998], [6.559, 6.898, 22.354], [9.225, 5.151, 23.457], [2.678, 6.903, 23.821], [3.977, 1.648, 23.454], [2.731, 1.518, 16.813], [2.05, 0.29, 18.318], [6.56, 10.4, 22.353], [0.194, 8.653, 22.066], [4.825, 3.507, 15.503], [6.267, 3.185, 20.257], [2.187, 3.968, 14.386], [9.818, 3.628, 20.167], [9.226, 1.654, 23.457], [6.429, 6.471, 17.695], [0.195, 1.657, 22.066], [2.723, 5.148, 21.868], [1.308, 6.902, 22.35], [0.586, 9.481, 17.733], [1.954, 7.915, 11.811], [0.194, 5.152, 22.064], [7.991, 6.754, 16.344], [1.123, 6.061, 13.732], [7.282, 3.023, 16.16], [7.239, 5.838, 13.941], [4.585, 7.088, 19.395], [6.289, 3.096, 13.536], [4.005, 8.714, 12.547], [5.047, 2.167, 18.166], [5.086, 2.518, 11.503], [8.138, 6.991, 11.876], [9.657, 2.656, 16.309], [9.918, 8.756, 15.834], [3.672, 9.242, 14.735], [5.156, 5.25, 14.11], [6.472, 8.486, 18.166], [3.541, 3.721, 17.196], [3.194, 1.454, 13.971], [9.12, 0.679, 15.165], [5.134, 6.689, 16.176], [1.366, 7.409, 15.668]]}, "structure_after_r2SCAN": {"cell_angstrom": [10.5, 10.5, 29.0], "elements": "O O O O O Si Si Si Si O Si Si O O O O O O O O Si Si O O Si Si O O O O Si O O Si Si O O Si O O Si Si Si Si O Si O O O O O O Si Si O O O Si O O O O O Si O O O O O Si O O Hf O Hf Hf Hf Hf O O O O O O O O O O O Hf O O O O O O O O O O O O O O Hf Hf Hf O O O O O Hf Hf Hf O O O O O Hf Hf Hf Hf Hf Hf O Hf O Hf Hf O O O O O Hf Hf O O Hf O O O O Pr O O O O Pr O Pr Pr Pr Pr O Gd O Gd O O O O", "tags": "01101001111001001110010101100011110000111111101110000111000000000011100122111121112121122122212112121221121221212121121212212222112211112122211211111111111111111111", "positions_angstrom": [[1.5, 6.109, 8.452], [1.966, 3.044, 11.986], [8.864, 9.082, 11.307], [9.453, 1.032, 5.125], [4.032, 9.959, 16.936], [4.208, 8.184, 6.13], [9.647, 2.476, 5.92], [2.099, 2.841, 13.583], [1.649, 9.005, 10.559], [3.2, 9.39, 10.06], [7.207, 4.161, 9.389], [3.072, 6.487, 8.319], [7.533, 4.379, 7.822], [10.145, 5.348, 12.04], [8.498, 3.562, 5.507], [2.8, 2.696, 7.444], [2.063, 1.59, 9.653], [0.725, 3.918, 9.942], [4.648, 4.963, 11.87], [9.347, 2.106, 7.483], [7.524, 4.675, 6.235], [10.023, 4.793, 10.541], [7.769, 8.031, 7.564], [0.57, 10.03, 13.892], [6.704, 9.218, 7.594], [0.262, 7.058, 8.744], [9.506, 7.418, 13.915], [3.265, 4.152, 5.36], [8.193, 6.123, 5.851], [9.105, 8.671, 5.324], [2.08, 3.097, 10.348], [9.372, 10.541, 19.383], [9.192, 0.6, 9.636], [10.223, 0.868, 13.728], [9.963, 10.041, 5.637], [0.976, 9.902, 5.117], [5.645, 8.907, 6.409], [2.952, 1.328, 8.309], [5.09, 0.091, 11.156], [3.53, 3.607, 10.004], [8.665, 6.334, 14.855], [5.074, 6.021, 10.724], [9.655, 10.456, 11.058], [6.319, 2.879, 14.774], [9.781, 6.274, 9.758], [2.338, 2.895, 5.888], [9.461, 1.02, 12.292], [3.855, 6.597, 9.788], [6.428, 5.549, 9.919], [3.351, 7.867, 7.484], [0.69, 3.065, 5.756], [9.98, 10.101, 7.259], [4.397, 5.188, 5.998], [4.694, 10.09, 9.675], [5.81, 9.12, 8.993], [9.738, 5.168, 15.204], [5.934, 4.643, 5.795], [2.359, 10.478, 5.732], [3.961, 5.355, 7.567], [3.424, 9.337, 5.31], [2.252, 0.192, 7.365], [2.692, 1.472, 5.138], [4.458, 0.77, 8.573], [8.807, 7.499, 6.457], [10.143, 7.243, 7.32], [4.354, 6.725, 5.384], [0.808, 8.432, 9.32], [8.582, 4.142, 10.273], [6.409, 2.855, 9.744], [9.003, 0.622, 8.04], [7.481, 0.161, 7.611], [0.784, 10.261, 11.041], [4.114, 5.672, 23.091], [5.264, 3.92, 23.516], [3.166, 6.333, 19.196], [7.876, 9.26, 19.404], [4.121, 0.794, 15.307], [3.385, 7.95, 15.779], [10.514, 3.93, 23.52], [5.964, 1.308, 14.996], [5.53, 5.194, 17.604], [0.752, 2.277, 17.984], [2.822, 3.928, 23.467], [3.501, 6.942, 14.018], [5.585, 5.672, 21.702], [8.035, 5.409, 18.134], [3.342, 4.231, 19.218], [5.584, 9.173, 21.7], [10.511, 10.929, 23.515], [4.722, 9.588, 18.814], [8.069, 10.928, 23.465], [8.111, 9.177, 21.508], [5.585, 2.175, 21.697], [2.658, 9.223, 18.801], [2.819, 10.925, 23.462], [1.481, 7.24, 19.907], [5.689, 7.237, 11.705], [2.863, 2.18, 21.508], [6.408, 10.597, 19.893], [2.862, 9.179, 21.503], [0.646, 2.219, 14.053], [5.261, 10.924, 23.512], [5.259, 7.422, 23.515], [3.834, 0.926, 19.26], [0.684, 9.132, 19.284], [1.45, 10.93, 21.99], [4.554, 2.719, 19.729], [8.113, 5.676, 21.51], [10.51, 7.426, 23.516], [8.55, 2.516, 18.158], [8.068, 7.43, 23.466], [9.589, 7.851, 18.987], [6.703, 3.924, 21.99], [9.96, 2.115, 19.468], [1.453, 3.93, 21.992], [2.882, 6.27, 17.28], [7.27, 7.315, 19.883], [8.114, 2.179, 21.509], [1.208, 0.586, 19.918], [8.071, 3.928, 23.467], [6.882, 3.681, 17.909], [4.112, 9.173, 23.088], [9.362, 9.177, 23.093], [9.057, 5.963, 19.658], [6.699, 7.424, 21.991], [9.365, 5.676, 23.094], [2.818, 7.429, 23.458], [4.117, 2.174, 23.091], [2.877, 1.873, 16.47], [2.193, 0.73, 17.992], [6.7, 10.925, 21.99], [0.334, 9.179, 21.703], [5.002, 3.791, 15.213], [6.359, 3.699, 19.921], [2.248, 4.198, 14.469], [10.026, 4.157, 19.837], [9.366, 2.179, 23.094], [6.499, 6.941, 17.474], [0.335, 2.183, 21.704], [2.863, 5.674, 21.506], [1.448, 7.428, 21.987], [0.705, 9.96, 17.439], [1.906, 7.962, 11.772], [0.334, 5.678, 21.701], [8.127, 7.189, 16.154], [1.177, 6.285, 13.657], [7.433, 3.355, 15.881], [7.43, 6.013, 13.85], [4.717, 7.533, 19.041], [6.477, 3.304, 13.244], [4.018, 8.731, 12.399], [5.164, 2.629, 17.852], [5.062, 2.551, 11.458], [8.243, 7.029, 11.773], [9.789, 2.966, 16.075], [10.006, 9.068, 15.638], [3.782, 9.536, 14.488], [5.302, 5.574, 13.88], [6.571, 8.992, 17.878], [3.571, 4.104, 16.785], [3.347, 1.803, 13.722], [9.243, 0.928, 15.042], [5.276, 7.185, 15.936], [1.429, 7.776, 15.499]]}, "notes_on_the_results": {"known_limit": "Where our DFT code holds a lanthanide's 4f shell in the core, it uses pslibrary's PAW files with an added f projector. That projector was set by agreement with VASP, so a repeat in VASP isn't wholly independent. "}, "run_times": ["melt and quench of 2 cells with the learned potential PET-MAD, 64 runs (164 atoms): 1,934 to 5,823 s each on 4 vCPUs (AMD EPYC, Intel Xeon).", "r²SCAN relaxation in VASP, 128 runs (164 atoms): 898 to 4,539 s each on 16 vCPUs (AMD EPYC, Intel Xeon).", "HSE06 single point in VASP, 4 runs (164 atoms): 1,324 to 2,390 s each on 16 vCPUs (AMD EPYC, Intel Xeon)."]}